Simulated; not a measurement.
{"formula": "Pd3Se2", "space_group": "R32", "property": "relaxed structure and formation energy", "method": {"name": "r²SCAN", "program": "dft", "known_error": "On compounds other than oxides and halides in our tests, it missed measured formation enthalpies by 0.06 eV per atom and volumes by 1.6% on average. Its competing phases and elements may have used any of our builds. Put on one zero, their energies agreed within 0.13 meV per atom in nine of ten, but about one magnetic run in fifty ended in another state."}, "notes": ["A learned potential took the relaxation's first steps, and DFT finished it. No distortion of lower symmetry was looked for, except any that an order of spins or orbitals brings, so the crystal may be unstable against one.", "The hull is built from a list of measured and predicted phases of these elements, in the same method. Most of those were relaxed by a learned potential and then loosely by DFT, which in a few left the potential's cell as it was.", "In our tests the cohesive energies of 22 transition metals missed by 0.4 eV per atom on average, and a compound carries its elements' errors in proportion.", "The states at the Fermi level are averaged over about 0.1 eV.", "The formation energy is relative to fcc Pd (ferromagnetic in r²SCAN, unlike the real metal; the moments lower that metal by about 10 meV per Pd atom) and trigonal Se."], "caution": "Some of these results are doubtful; see the notes after them.", "values": {"formation_energy_eV_per_atom": -0.311, "energy_above_hull_meV_per_atom": 16, "cohesive_energy_eV_per_atom": 3.78, "band_gap_eV": 0.0, "states_at_fermi_level_per_eV_per_atom": 0.37, "unenhanced_sommerfeld_coefficient_mJ_per_K2_per_mol_of_atoms": 0.88, "density_g_per_cm3": 8.38, "volume_Å3_per_atom": 18.91, "magnetic_order": "none", "dimensions_of_bonding": 3, "is_polar": false, "nearest_neighbours_Å": {"Pd–Se": 2.54}, "neighbours": {"Pd": "4 Se (2 at 2.54 and 2 at 2.56 Å) and 4 Pd (2 at 2.78 and 2 at 2.80 Å) [PdSe₄ tetrahedron, angles 101 to 126°]", "Se": "6 Pd (3 at 2.54 and 3 at 2.56 Å)"}, "lowest_mixture_of_other_formulas": [{"formula": "Pd7Se4", "space_group": "P2_12_12", "share_of_atoms": 0.654, "formation_energy_eV_per_atom": -0.302, "structure_is_from": "the Materials Project"}, {"formula": "Pd17Se15", "space_group": "Pm-3m", "share_of_atoms": 0.346, "formation_energy_eV_per_atom": -0.375, "structure_is_from": "the Materials Project"}], "energy_above_that_mixture_meV_per_atom": 16}, "structure": {"cell": {"a": 6.458, "c": 7.854}, "sites": [["Pd", "9d", 0.2504, 0, 0], ["Se", "6c", 0, 0, 0.2528]], "relaxed_in": "r²SCAN", "before_relaxation": {"source": "a calculated one from the Open Quantum Materials Database", "space_group": "R32", "cell": {"a": 6.489, "c": 7.924}, "sites": [["Pd", "9d", 0.2516, 0, 0], ["Se", "6c", 0, 0, 0.2515]]}}, "notes_on_the_results": {"notes": ["Through its 4 Se, Pd shares edges with 4 Pd, and corners with 12 Pd (Pd–Se–Pd 113 to 126°).", "Learned potentials relaxed some other structures of this formula and put them higher, and DFT didn't calculate them, so one may still be lower. The nearest is in space group Cmcm, and is estimated to lie about 45 meV per atom higher.", "The relaxed crystal is itself among the listed phases, one built by analogy with a form of Ni₃Se₂.", "No lower state came from starting with parallel spins."]}, "run_times": {"relaxation_and_ground_state": ["The learned potential PET-MAD, first guess at the structure, which DFT may not use (5 atoms): 11 s on 4 vCPUs (AMD EPYC).", "r²SCAN single point, 5 runs (5 atoms): from 6 s (500 k-points, light settings) to 20 s (500 k-points, spin-polarised, light settings) on 4 vCPUs, summing to 61 s.", "r²SCAN relaxation (5 atoms, 500 k-points, 5 steps): 10 s on 4 vCPUs (AMD EPYC 9R45).", "r²SCAN single point with band energies (5 atoms, 500 k-points, bands at 226 k-points): 28 s on 4 vCPUs (Intel Xeon 6975P-C).", "Together these used 7.3 vCPU-minutes."]}}